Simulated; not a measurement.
{"material": "Cr₂AlC on 4H-SiC(000-1)", "family": "contacts to silicon carbide", "design": {"semiconductor": "4H-SiC", "face": "(000-1)", "contact": "Cr2AlC"}, "name": "Cr₂AlC on 4H-SiC(000-1)", "semiconductor": "4H-SiC", "semiconductor_face": "(000-1)", "contact": "Cr2AlC", "contact_structure": "MAX phase", "contact_space_group": "P6_3/mmc", "spin": "collinear, started from parallel moments", "terminating_element": null, "segregated_element": null, "method": "Periodic cells of alternating semiconductor and contact, each with two interfaces and its own orientation of the contact, which takes the strain. The learned potential PET-MAD chose each cell's endings and arrangement. Our DFT code then relaxed all but the semiconductor's middle in r²SCAN (PAW, 480 eV). A barrier joins r²SCAN's Fermi level to the bulk's HSE06 band edges through the electrostatic potential in that middle, with spin–orbit coupling in the valence edge. It is the named face's, and the interface energy is the mean of that face's and the opposite one's. The interface energy is against the bulk semiconductor and the strained contact, whose strain energy is r²SCAN's, at the chemical potentials given, which are in the middle of any range that is left free, and against the pure element for any added atoms. What any stress in that crystal adds to their difference is taken out. The comparison with measurements doesn't test that strain energy. The interface energy with no reservoir has each cell at the potentials that favour it least, of those that the two crystals allow. A relaxation has settled once its forces are under 0.12 eV/Å and the next step promises under 0.03 eV, or once they are under 0.35 eV/Å and two steps have gained under 0.03 eV.", "check_against_measurements": {"summary": "This method failed its comparison with measurements on such contacts. Against 8 published barriers of cleanly laid or reacted contacts on bare 6H-SiC, it was 0.39 eV off (root mean square), and 0.18 eV too high on average. Seven more, on oxygen-covered 3C-SiC, were 0.71 eV too low. Over all 15, the difference between two contacts was 0.51 eV off, which is worse than the 0.41 eV of predicting none, and had the right sign in only 12 of 23 pairs that differ by 0.2 eV or more. Most compounds, and interface energies, are unchecked. The calculated gaps are 0.11 to 0.14 eV under the measured ones in Hara's thesis (Kyoto University). So these values are this method's, and aren't known to be a real contact's.", "properties": {}}, "notes": ["with one cell, the barrier is that of the arrangement found, and another search could give a different one", "on this polar face the barrier is rough, as the potential's slope in the semiconductor's middle is followed in a straight line to the face", "every interface is clean and at 0 K; the search lets the outer 3 to 4 Å of each crystal mix, which for a reactive metal can take up most or all of the contact, as that may be only 11 Å thick", "the search is short and can miss the lowest arrangement, and the barriers have no image lowering or band bending", "the k-mesh is shifted to leave out the zone's centre, so states at a band's very edge aren't sampled; a negative barrier means that the Fermi level lies in the band, and its size is rough", "VASP supplied the band edges' small steps from the k-mesh to the true extrema, and the spin–orbit shift", "the search could add or remove outer atoms, so the element that meets the contact needn't be the one that usually ends this face"], "electron_barrier_eV": 2.34, "hole_barrier_eV": 0.8, "hse06_band_gap_eV": 3.14, "interface_energy_J_per_m2": 1.74, "interface_energy_with_no_reservoir_J_per_m2": 2.41, "values_are": "means over the cells", "cells_without_a_result": 0, "barrier_standard_error_eV": 0.27, "barrier_standard_error_is": "from the 0.27 eV by which such a contact's cells usually scatter", "chemical_potentials_against_the_elements_eV": {"Si": -0.36, "C": -0.36, "Cr": -0.16, "Al": -0.33}, "cells": [{"contact_face": "(0001)", "contact_strains_percent": [-4.4, -4.4], "area_angstrom2": 57.4, "formula": "C90Al34Cr54Si63", "electron_barrier_eV": 2.34, "hole_barrier_eV": 0.8, "interface_energy_J_per_m2": 1.74, "rough_electron_barrier_at_the_opposite_face_eV": 1.33, "k_mesh": [4, 4, 1], "largest_force_eV_per_angstrom": 0.069, "relaxation_settled": true, "thickest_mixed_layer_angstrom": 0.0, "contact_atoms": 115, "contact_atoms_over_3.6_angstrom_from_the_semiconductors": 99, "structure_from_the_learned_potential": {"lattice_angstrom": [[6.152, 5.327, 0.0], [-7.689, 2.664, 0.0], [0.027, 0.318, 44.584]], "species": ["C", "C", "C", "C", "C", "C", "C", "C", "C", "Cr", "Cr", "Cr", "Cr", "Cr", "Cr", "Cr", "Cr", "Cr", "Al", "Al", "Al", "Al", "Al", "Al", "Al", "Al", "Al", "Si", "Si", "Si", "Si", "Si", "Si", "Si", "C", "C", "C", "C", "C", "C", "C", "Si", "Si", "Si", "Si", "Si", "Si", "Si", "C", "C", "C", "C", "C", "C", "C", "Si", "Si", "Si", "Si", "Si", "Si", "Si", "C", "C", "C", "C", "C", "C", "C", "Si", "Si", "Si", "Si", "Si", "Si", "Si", "C", "C", "C", "C", "C", "C", "C", "Si", "Si", "Si", "Si", "Si", "Si", "Si", "C", "C", "C", "C", "C", "C", "C", "Si", "Si", "Si", "Si", "Si", "Si", "Si", "C", "C", "C", "C", "C", "C", "C", "Si", "Si", "Si", "Si", "Si", "Si", "Si", "C", "C", "C", "C", "C", "C", "C", "Si", "Si", "Si", "Si", "Si", "Si", "Si", "C", "C", "C", "C", "C", "C", "C", "Si", "Si", "Si", "Si", "Si", "Si", "Si", "C", "C", "C", "C", "C", "C", "C", "Al", "Al", "Al", "Al", "Al", "Al", "Al", "Cr", "Cr", "Cr", "Cr", "Cr", "Cr", "Cr", "Cr", "Cr", "C", "C", "C", "C", "C", "C", "C", "C", "C", "Cr", "Cr", "Cr", "Cr", "Cr", "Cr", "Cr", "Cr", "Cr", "Al", "Al", "Al", "Al", "Al", "Al", "Al", "Al", "Al", "Cr", "Cr", "Cr", "Cr", "Cr", "Cr", "Cr", "Cr", "Cr", "C", "C", "C", "C", "C", "C", "C", "C", "C", "Cr", "Cr", "Cr", "Cr", "Cr", "Cr", "Cr", "Cr", "Cr", "Al", "Al", "Al", "Al", "Al", "Al", "Al", "Al", "Al", "Cr", "Cr", "Cr", "Cr", "Cr", "Cr", "Cr", "Cr", "Cr"], "cartesian_positions_angstrom": [[-1.69, 4.541, -16.098], [0.372, 6.314, -16.075], [-4.25, 5.435, -16.072], [-2.193, 7.218, -16.071], [0.884, 3.646, -16.069], [-6.3, 3.655, -16.065], [-1.18, 1.879, -16.066], [-3.746, 2.762, -16.063], [2.931, 5.43, -16.046], [-2.696, 5.728, -14.968], [-0.158, 4.828, -14.97], [-2.206, 3.074, -14.95], [-0.649, 7.487, -14.938], [-4.755, 3.959, -14.934], [0.355, 2.175, -14.932], [2.422, 3.947, -14.908], [1.899, 6.604, -14.902], [4.472, 5.731, -14.901], [-0.731, 3.327, -12.875], [-3.224, 4.333, -12.875], [-1.119, 6.0, -12.871], [1.869, 2.491, -12.854], [-0.126, 0.651, -12.85], [-5.223, 2.487, -12.85], [1.368, 5.125, -12.838], [3.953, 4.292, -12.827], [-2.717, 1.588, -12.825], [0.019, 5.33, -10.432], [-3.087, 5.326, -10.416], [3.086, 5.334, -10.418], [-1.545, 2.655, -10.416], [-4.63, 2.656, -10.387], [-0.008, 0.029, -10.39], [1.553, 2.658, -10.375], [-1.54, 6.22, -9.81], [0.002, 3.555, -9.792], [-3.079, 3.546, -9.784], [1.542, 6.212, -9.766], [3.081, 3.555, -9.762], [-1.541, 0.895, -9.752], [-6.154, 3.552, -9.744], [-1.538, 6.218, -7.883], [0.001, 3.556, -7.877], [-3.077, 3.552, -7.873], [3.08, 3.555, -7.864], [1.538, 6.215, -7.866], [-1.54, 0.893, -7.859], [-6.153, 3.554, -7.857], [-1.539, 4.443, -7.267], [4.617, 4.442, -7.257], [-0.002, 7.101, -7.258], [-4.612, 4.441, -7.254], [1.539, 4.44, -7.256], [-0.002, 1.783, -7.254], [-3.079, 1.779, -7.252], [-0.0, 1.78, -5.352], [1.538, 4.44, -5.353], [-4.612, 4.441, -5.352], [4.616, 4.441, -5.353], [-3.077, 1.778, -5.351], [-1.538, 4.442, -5.357], [-0.002, 7.102, -5.353], [-6.152, 3.552, -4.726], [3.077, 3.553, -4.725], [-3.075, 3.553, -4.724], [-1.539, 6.216, -4.724], [-1.538, 0.89, -4.725], [-0.0, 3.554, -4.725], [1.537, 6.216, -4.724], [-6.152, 3.552, -2.832], [3.076, 3.552, -2.832], [-3.076, 3.552, -2.832], [-1.538, 6.215, -2.832], [-1.538, 0.888, -2.832], [0.0, 3.552, -2.832], [1.538, 6.215, -2.832], [-4.614, 2.664, -2.209], [-3.076, 5.327, -2.209], [-1.538, 2.664, -2.209], [0.0, 5.327, -2.209], [0.0, 0.0, -2.209], [1.538, 2.664, -2.209], [3.076, 5.327, -2.209], [-4.614, 2.664, -0.315], [-3.076, 5.327, -0.315], [-1.538, 2.664, -0.315], [0.0, 5.327, -0.315], [0.0, 0.0, -0.315], [1.538, 2.664, -0.315], [3.076, 5.327, -0.315], [-6.152, 3.552, 0.315], [3.076, 3.552, 0.315], [-3.076, 3.552, 0.315], [-1.538, 6.215, 0.315], [-1.538, 0.888, 0.315], [0.0, 3.552, 0.315], [1.538, 6.215, 0.315], [-6.152, 3.552, 2.203], [3.076, 3.552, 2.203], [-3.076, 3.552, 2.203], [-1.538, 6.215, 2.203], [-1.538, 0.888, 2.203], [0.0, 3.552, 2.203], [1.538, 6.215, 2.203], [0.0, 1.776, 2.826], [1.538, 4.44, 2.826], [-4.614, 4.44, 2.826], [4.614, 4.44, 2.826], [-3.076, 1.776, 2.826], [-1.538, 4.44, 2.826], [0.0, 7.103, 2.826], [-0.0, 1.777, 4.726], [1.537, 4.44, 4.724], [-4.614, 4.439, 4.724], [4.614, 4.44, 4.725], [-3.076, 1.774, 4.726], [-1.538, 4.44, 4.724], [0.0, 7.103, 4.724], [-6.153, 3.55, 5.352], [3.076, 3.552, 5.352], [-3.075, 3.55, 5.352], [-1.537, 6.215, 5.354], [-1.537, 0.887, 5.359], [-0.002, 3.554, 5.355], [1.536, 6.214, 5.357], [3.074, 3.554, 7.244], [-6.155, 3.548, 7.245], [-3.072, 3.546, 7.245], [-1.537, 6.213, 7.248], [-0.0, 3.555, 7.249], [1.535, 6.215, 7.252], [-1.538, 0.885, 7.256], [-3.077, 5.323, 7.854], [1.536, 2.662, 7.856], [-4.614, 2.666, 7.864], [-1.53, 2.662, 7.874], [3.071, 5.329, 7.875], [-1.539, 7.983, 7.876], [-0.002, 5.329, 7.884], [-3.081, 5.316, 9.748], [1.539, 2.66, 9.751], [-4.615, 2.673, 9.766], [-1.517, 2.66, 9.783], [3.068, 5.331, 9.785], [-1.544, 7.982, 9.787], [-0.003, 5.338, 9.798], [3.074, 3.542, 10.352], [-3.064, 3.544, 10.361], [-6.158, 3.554, 10.372], [-1.54, 0.884, 10.384], [-1.56, 6.202, 10.402], [1.533, 6.236, 10.398], [0.024, 3.559, 10.399], [-2.895, 3.38, 12.321], [3.112, 3.454, 12.328], [-1.895, 6.008, 12.35], [0.413, 3.693, 12.343], [-6.272, 3.647, 12.354], [1.529, 6.557, 12.361], [-1.554, 0.814, 12.365], [-2.717, 1.891, 14.308], [1.886, 2.777, 14.337], [-3.192, 4.65, 14.356], [4.037, 4.572, 14.354], [-5.214, 2.776, 14.387], [-0.103, 1.03, 14.404], [1.398, 5.384, 14.435], [-0.707, 3.708, 14.45], [-1.079, 6.375, 14.52], [2.965, 5.74, 15.481], [-1.177, 2.195, 15.5], [-3.682, 3.108, 15.49], [3.453, 3.112, 15.506], [5.537, 4.881, 15.542], [-1.676, 4.899, 15.564], [1.429, 1.301, 15.532], [0.872, 3.941, 15.549], [0.45, 6.64, 15.571], [-6.761, 2.512, 16.68], [-1.667, 0.727, 16.639], [-2.698, 6.07, 16.668], [-4.176, 1.611, 16.641], [2.45, 4.268, 16.635], [-4.719, 4.28, 16.613], [-0.111, 5.153, 16.686], [0.376, 2.479, 16.645], [-2.186, 3.384, 16.656], [-1.146, 6.349, 18.78], [3.977, 4.574, 18.777], [-3.198, 4.573, 18.774], [1.426, 5.459, 18.776], [1.931, 2.792, 18.767], [-5.234, 2.798, 18.774], [-0.635, 3.678, 18.778], [-0.122, 1.018, 18.779], [-2.678, 1.908, 18.779], [-6.783, 2.496, 20.902], [-1.658, 0.72, 20.902], [-2.683, 6.048, 20.901], [-4.22, 1.608, 20.901], [2.443, 4.271, 20.9], [-4.734, 4.272, 20.899], [-0.119, 5.159, 20.901], [0.394, 2.495, 20.9], [-2.17, 3.384, 20.902], [5.52, 4.863, 22.025], [2.956, 5.751, 22.025], [3.468, 3.088, 22.025], [0.393, 6.639, 22.025], [0.905, 3.975, 22.025], [1.418, 1.312, 22.025], [-1.658, 4.864, 22.025], [-1.145, 2.2, 22.025], [-3.708, 3.088, 22.025], [-1.144, 6.344, 23.15], [3.982, 4.569, 23.15], [-3.194, 4.569, 23.15], [1.42, 5.456, 23.15], [1.932, 2.793, 23.149], [-5.244, 2.793, 23.149], [-0.631, 3.681, 23.15], [-0.119, 1.017, 23.15], [-2.682, 1.905, 23.15], [-6.785, 2.496, 25.268], [-1.66, 0.72, 25.272], [-2.686, 6.047, 25.269], [-4.222, 1.605, 25.272], [2.443, 4.27, 25.271], [-4.737, 4.269, 25.268], [-0.119, 5.157, 25.269], [0.392, 2.493, 25.268], [-2.174, 3.38, 25.27], [-1.141, 6.347, 27.386], [3.981, 4.573, 27.404], [-3.205, 4.563, 27.389], [1.427, 5.448, 27.404], [1.932, 2.788, 27.396], [-5.246, 2.789, 27.398], [-0.631, 3.669, 27.389], [-0.119, 1.018, 27.399], [-2.689, 1.897, 27.409]]}, "structure_relaxed_in_r2scan": {"lattice_angstrom": [[6.152, 5.327, 0.0], [-7.689, 2.664, 0.0], [0.06, 0.309, 44.692]], "species": ["C", "C", "C", "C", "C", "C", "C", "C", "C", "Cr", "Cr", "Cr", "Cr", "Cr", "Cr", "Cr", "Cr", "Cr", "Al", "Al", "Al", "Al", "Al", "Al", "Al", "Al", "Al", "Si", "Si", "Si", "Si", "Si", "Si", "Si", "C", "C", "C", "C", "C", "C", "C", "Si", "Si", "Si", "Si", "Si", "Si", "Si", "C", "C", "C", "C", "C", "C", "C", "Si", "Si", "Si", "Si", "Si", "Si", "Si", "C", "C", "C", "C", "C", "C", "C", "Si", "Si", "Si", "Si", "Si", "Si", "Si", "C", "C", "C", "C", "C", "C", "C", "Si", "Si", "Si", "Si", "Si", "Si", "Si", "C", "C", "C", "C", "C", "C", "C", "Si", "Si", "Si", "Si", "Si", "Si", "Si", "C", "C", "C", "C", "C", "C", "C", "Si", "Si", "Si", "Si", "Si", "Si", "Si", "C", "C", "C", "C", "C", "C", "C", "Si", "Si", "Si", "Si", "Si", "Si", "Si", "C", "C", "C", "C", "C", "C", "C", "Si", "Si", "Si", "Si", "Si", "Si", "Si", "C", "C", "C", "C", "C", "C", "C", "Al", "Al", "Al", "Al", "Al", "Al", "Al", "Cr", "Cr", "Cr", "Cr", "Cr", "Cr", "Cr", "Cr", "Cr", "C", "C", "C", "C", "C", "C", "C", "C", "C", "Cr", "Cr", "Cr", "Cr", "Cr", "Cr", "Cr", "Cr", "Cr", "Al", "Al", "Al", "Al", "Al", "Al", "Al", "Al", "Al", "Cr", "Cr", "Cr", "Cr", "Cr", "Cr", "Cr", "Cr", "Cr", "C", "C", "C", "C", "C", "C", "C", "C", "C", "Cr", "Cr", "Cr", "Cr", "Cr", "Cr", "Cr", "Cr", "Cr", "Al", "Al", "Al", "Al", "Al", "Al", "Al", "Al", "Al", "Cr", "Cr", "Cr", "Cr", "Cr", "Cr", "Cr", "Cr", "Cr"], "cartesian_positions_angstrom": [[-1.708, 4.562, -16.129], [0.351, 6.327, -16.127], [-4.259, 5.452, -16.113], [-2.205, 7.233, -16.118], [0.865, 3.663, -16.122], [-6.312, 3.672, -16.111], [-1.196, 1.902, -16.118], [-3.764, 2.782, -16.115], [2.916, 5.448, -16.11], [-2.715, 5.76, -15.003], [-0.162, 4.841, -15.014], [-2.236, 3.089, -14.994], [-0.657, 7.514, -14.982], [-4.779, 3.98, -14.974], [0.34, 2.186, -14.985], [2.41, 3.963, -14.978], [1.887, 6.619, -14.971], [4.46, 5.757, -14.977], [-0.752, 3.33, -12.922], [-3.228, 4.383, -12.902], [-1.113, 5.996, -12.924], [1.842, 2.506, -12.914], [-0.131, 0.649, -12.911], [-5.216, 2.51, -12.897], [1.354, 5.131, -12.894], [3.938, 4.306, -12.907], [-2.722, 1.597, -12.888], [0.027, 5.345, -10.43], [-3.095, 5.306, -10.428], [3.085, 5.332, -10.411], [-1.539, 2.648, -10.423], [-4.622, 2.646, -10.401], [-0.018, 0.025, -10.41], [1.55, 2.662, -10.406], [-1.545, 6.217, -9.817], [0.002, 3.559, -9.796], [-3.076, 3.536, -9.778], [1.549, 6.213, -9.751], [3.08, 3.553, -9.765], [-1.543, 0.892, -9.748], [-6.154, 3.549, -9.759], [-1.54, 6.215, -7.893], [0.001, 3.555, -7.885], [-3.073, 3.544, -7.877], [3.078, 3.551, -7.872], [1.542, 6.213, -7.864], [-1.54, 0.888, -7.863], [-6.152, 3.55, -7.872], [-1.538, 4.441, -7.266], [4.617, 4.436, -7.255], [-0.004, 7.099, -7.259], [-4.61, 4.436, -7.257], [1.538, 4.437, -7.254], [0.001, 1.78, -7.257], [-3.075, 1.775, -7.243], [0.001, 1.778, -5.356], [1.539, 4.438, -5.354], [-4.612, 4.437, -5.356], [4.615, 4.438, -5.355], [-3.075, 1.775, -5.349], [-1.537, 4.44, -5.36], [-0.002, 7.1, -5.356], [-6.152, 3.55, -4.729], [3.077, 3.549, -4.727], [-3.074, 3.552, -4.726], [-1.538, 6.214, -4.726], [-1.535, 0.886, -4.726], [-0.0, 3.552, -4.727], [1.537, 6.214, -4.726], [-6.152, 3.552, -2.832], [3.076, 3.552, -2.832], [-3.076, 3.552, -2.832], [-1.538, 6.215, -2.832], [-1.538, 0.888, -2.832], [0.0, 3.552, -2.832], [1.538, 6.215, -2.832], [-4.614, 2.664, -2.209], [-3.076, 5.327, -2.209], [-1.538, 2.664, -2.209], [0.0, 5.327, -2.209], [0.0, 0.0, -2.209], [1.538, 2.664, -2.209], [3.076, 5.327, -2.209], [-4.614, 2.664, -0.315], [-3.076, 5.327, -0.315], [-1.538, 2.664, -0.315], [0.0, 5.327, -0.315], [0.0, 0.0, -0.315], [1.538, 2.664, -0.315], [3.076, 5.327, -0.315], [-6.152, 3.552, 0.315], [3.076, 3.552, 0.315], [-3.076, 3.552, 0.315], [-1.538, 6.215, 0.315], [-1.538, 0.888, 0.315], [0.0, 3.552, 0.315], [1.538, 6.215, 0.315], [-6.152, 3.552, 2.203], [3.076, 3.552, 2.203], [-3.076, 3.552, 2.203], [-1.538, 6.215, 2.203], [-1.538, 0.888, 2.203], [0.0, 3.552, 2.203], [1.538, 6.215, 2.203], [0.0, 1.776, 2.826], [1.538, 4.44, 2.826], [-4.614, 4.44, 2.826], [4.614, 4.44, 2.826], [-3.076, 1.776, 2.826], [-1.538, 4.44, 2.826], [0.0, 7.103, 2.826], [-0.004, 1.777, 4.725], [1.535, 4.439, 4.724], [-4.617, 4.438, 4.724], [4.612, 4.439, 4.725], [-3.079, 1.774, 4.725], [-1.54, 4.439, 4.723], [-0.003, 7.102, 4.723], [-6.157, 3.55, 5.349], [3.073, 3.551, 5.349], [-3.077, 3.55, 5.349], [-1.539, 6.213, 5.353], [-1.541, 0.887, 5.354], [-0.003, 3.554, 5.354], [1.532, 6.213, 5.353], [3.071, 3.553, 7.241], [-6.159, 3.548, 7.241], [-3.076, 3.547, 7.241], [-1.541, 6.212, 7.247], [-0.005, 3.553, 7.248], [1.53, 6.214, 7.248], [-1.542, 0.884, 7.25], [-3.081, 5.323, 7.854], [1.533, 2.661, 7.851], [-4.618, 2.665, 7.855], [-1.536, 2.661, 7.869], [3.066, 5.329, 7.866], [-1.543, 7.982, 7.869], [-0.008, 5.328, 7.884], [-3.088, 5.318, 9.749], [1.535, 2.655, 9.745], [-4.62, 2.669, 9.753], [-1.53, 2.656, 9.775], [3.066, 5.331, 9.772], [-1.549, 7.984, 9.778], [-0.01, 5.331, 9.802], [3.067, 3.545, 10.352], [-3.075, 3.542, 10.355], [-6.16, 3.552, 10.361], [-1.545, 0.882, 10.372], [-1.566, 6.204, 10.411], [1.53, 6.233, 10.388], [0.016, 3.549, 10.391], [-2.987, 3.401, 12.317], [3.068, 3.523, 12.32], [-1.958, 6.032, 12.348], [0.343, 3.58, 12.338], [-6.252, 3.617, 12.33], [1.519, 6.541, 12.34], [-1.554, 0.83, 12.343], [-2.684, 1.909, 14.359], [1.907, 2.787, 14.38], [-3.16, 4.644, 14.393], [4.045, 4.574, 14.36], [-5.18, 2.773, 14.396], [-0.078, 1.032, 14.38], [1.424, 5.39, 14.438], [-0.679, 3.72, 14.481], [-1.062, 6.367, 14.529], [2.984, 5.745, 15.483], [-1.142, 2.195, 15.499], [-3.673, 3.115, 15.505], [3.475, 3.113, 15.503], [5.556, 4.887, 15.528], [-1.656, 4.906, 15.589], [1.45, 1.306, 15.517], [0.898, 3.948, 15.557], [0.47, 6.643, 15.571], [-6.748, 2.515, 16.675], [-1.644, 0.729, 16.648], [-2.68, 6.082, 16.685], [-4.163, 1.612, 16.663], [2.469, 4.276, 16.655], [-4.708, 4.288, 16.645], [-0.092, 5.159, 16.705], [0.394, 2.481, 16.669], [-2.165, 3.386, 16.674], [-1.122, 6.352, 18.8], [3.999, 4.582, 18.792], [-3.176, 4.579, 18.792], [1.444, 5.464, 18.796], [1.951, 2.798, 18.785], [-5.215, 2.801, 18.786], [-0.609, 3.684, 18.801], [-0.1, 1.019, 18.793], [-2.655, 1.909, 18.793], [-6.769, 2.501, 20.921], [-1.642, 0.725, 20.923], [-2.669, 6.054, 20.923], [-4.207, 1.613, 20.919], [2.458, 4.277, 20.918], [-4.719, 4.277, 20.917], [-0.105, 5.165, 20.927], [0.408, 2.501, 20.922], [-2.157, 3.388, 20.919], [5.535, 4.87, 22.057], [2.972, 5.756, 22.054], [3.483, 3.093, 22.055], [0.408, 6.646, 22.057], [0.921, 3.98, 22.056], [1.433, 1.318, 22.055], [-1.644, 4.868, 22.057], [-1.13, 2.205, 22.056], [-3.694, 3.093, 22.054], [-1.13, 6.349, 23.191], [3.996, 4.573, 23.19], [-3.181, 4.572, 23.19], [1.434, 5.461, 23.19], [1.947, 2.797, 23.189], [-5.23, 2.799, 23.189], [-0.617, 3.684, 23.191], [-0.103, 1.022, 23.192], [-2.668, 1.91, 23.188], [-6.773, 2.499, 25.313], [-1.65, 0.726, 25.318], [-2.673, 6.052, 25.314], [-4.21, 1.609, 25.321], [2.454, 4.277, 25.316], [-4.724, 4.274, 25.311], [-0.107, 5.162, 25.321], [0.403, 2.502, 25.315], [-2.16, 3.386, 25.319], [-1.127, 6.347, 27.425], [3.999, 4.578, 27.445], [-3.187, 4.574, 27.438], [1.436, 5.46, 27.433], [1.951, 2.795, 27.447], [-5.23, 2.79, 27.441], [-0.623, 3.687, 27.439], [-0.103, 1.022, 27.444], [-2.68, 1.909, 27.44]]}}], "notes_on_the_results": {"notes": ["the search could add or remove atoms at the chemical potentials given, as if from a reservoir, and the interface energy includes what that gained; had the two crystals been their only source, with pure elements left over, the same cells would give 2.41 J/m², or less if those elements reacted in turn", "the learned potential has no spin; in r²SCAN the moments were started parallel, and some may have turned over; no other start was tried, though another order may lie lower, and the real crystal may be antiferromagnetic or nonmagnetic"]}, "run_times": ["structure search with the learned potential PET-MAD, 2 runs (89 to 241 atoms): 544 to 1,197 s each on 16 vCPUs (AMD EPYC).", "r²SCAN relaxation in our DFT code (241 atoms): 5,833 s on 16 vCPUs (Intel Xeon).", "r²SCAN single point in our DFT code (241 atoms): 2,807 s on 60 vCPUs (Intel Xeon).", "r²SCAN relaxation of the bulk contact, strained and unstrained, in our DFT code (8 atoms): 44 s on 4 vCPUs (AMD EPYC)."]}